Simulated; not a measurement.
{"formula": "CoRh5Ir2", "space_group": "I4/mmm", "property": "Mössbauer parameters", "of": {"nucleus": "193Ir"}, "method": {"name": "r²SCAN", "program": "dft", "known_error": "These runs use the DFT code's usual PAW data, as the ground state did."}, "notes": ["The hyperfine field rests on the calculated magnetic order, leaves out its orbital and dipolar parts, which can be as large, and isn't given as a value. It has hardly been tested at this nucleus, and may be several times off.", "Spin–orbit coupling is left out, which can move the gradients at and beside Ir. In our tests it moved some heavy elements' by next to nothing, and Bi's in Bi₂Se₃ by over half.", "The gradients are those of the magnetic state, whose order, uneven filling of the orbitals or slight distortion can give a site a gradient or an asymmetry that the structure's symmetry forbids.", "The remaining notes are on the crystal's structure and ground state.", "r²SCAN puts the magnetic metals Cr, Fe and Co too low in energy beside many of their compounds, so one that has been made can seem unstable, most of all where that element is among its competing phases.", "r²SCAN can give a metal moments that are too large, or that the real one lacks, and can choose the wrong order."], "structure": {"cell": {"a": 3.797, "c": 15.084}, "sites": [["Co", "2a", 0, 0, 0], ["Rh", "2b", 0, 0, 0.5], ["Rh", "8g", 0, 0.5, 0.1238], ["Ir", "4e", 0, 0, 0.2493]], "relaxed_in": "r²SCAN", "starting_structure": "a calculated one from the Alexandria database"}, "values": {"sites": {"Ir": {"isomer_shift_mm_per_s": 0.58, "quadrupole_splitting_mm_per_s": -0.05, "Vzz_1e21_V_per_m2": -0.31, "asymmetry": 0.44, "Vzz_axis": "at right angles to c", "contact_hyperfine_field_T": null}}}, "ground_state": {"method": "r²SCAN", "program": "dft", "energy_above_hull_meV_per_atom": 38, "magnetic_order": "antiferromagnetic"}, "notes_on_the_results": {"notes": ["The parameters are for atoms at rest. Velocities are for the γ ray of 73 keV. The splitting has the sign of eQVzz, for the ground level's tabulated quadrupole moment Q of +751 mb (Stone, IAEA, INDC(NDS)-0833, 2021).", "At Ir, a coarser mesh of k-points changes the quadrupole splitting by 0.01 mm/s.", "At Ir the calculation gives a contact hyperfine field of size 4.7 T.", "By Löwdin's projections in the DFT code, Ir's d orbitals hold 7.83 electrons, and dxy + dx²−y² − (dxz + dyz)/2 − dz² is +0.01, with z along the axis of Vzz. These counts move charge from anions to cations, so they compare only between sites with like neighbours, and to about 0.03 electron. A positive imbalance makes Vzz more positive, but uneven p orbitals, which aren't counted, often outweigh it.", "The isomer shift is against Ir metal, from the density at the nucleus by a straight line that is fitted to the measured shifts of 7 sites. So few sites make the known error itself unsure, and five of them are complex ions, which we calculated in salts of our own choice."]}, "run_times": {"this_property": ["r²SCAN single point with electric field gradients (16 atoms, 972 k-points, spin-polarised): 5.8 min on 16 vCPUs (Intel Xeon).", "r²SCAN single point with electric field gradients on a coarser k-mesh as a check (16 atoms, 450 k-points, spin-polarised): 90 s on 16 vCPUs (Intel Xeon).", "r²SCAN single point (16 atoms, 450 k-points, spin-polarised): 88 s on 16 vCPUs (AMD EPYC).", "Together these used 2.3 vCPU-hours."]}}